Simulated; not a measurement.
{"formula": "Gd2AsCl2", "space_group": "P-3m1", "property": "electric field gradients and quadrupole couplings", "method": {"name": "r²SCAN+rVV10", "program": "dft", "known_error": "In our tests on 74 crystals, none a known magnet or with a U, 83 quadrupole couplings lay typically 10% from the measured ones, but small ones can be far off, and in four salts with nearly degenerate d orbitals Fe's Mössbauer splittings were mostly 1.6 to 3 times too large."}, "notes": ["The gradients are for atoms at rest. Vzz is the tensor's principal value of largest size. A coupling is the size of eQVzz/h, for the isotope's tabulated quadrupole moment Q (Stone, IAEA, INDC(NDS)-0833, 2021).", "Spin–orbit coupling is left out, which can move the gradients at and beside Gd. In our tests it moved some heavy elements' by next to nothing, and Bi's in Bi₂Se₃ by over half.", "The gradient at Gd is less sure than the known error says: in our tests on three metals, Gd's was 0.4 to 1.6 times the measured one.", "The gradients are those of the magnetic state, whose order, uneven filling of the orbitals or slight distortion can give a site a gradient or an asymmetry that the structure's symmetry forbids. Where it makes a site's atoms differ, the largest is given. An NQR line leaves out the hyperfine field of that order, which would split it.", "The remaining notes are on the crystal's structure and ground state.", "Without a U, r²SCAN+rVV10 can turn an insulating oxide or halide with moments into a metal."], "caution": "Some of these results are doubtful; see the notes after them.", "structure": {"cell": {"a": 4.044, "c": 9.243}, "sites": [["Gd", "2d", "1/3", "2/3", 0.1756], ["As", "1a", 0, 0, 0], ["Cl", "2d", "1/3", "2/3", 0.6517]], "relaxed_in": "r²SCAN+rVV10", "starting_structure": "a calculated one, made by putting other elements into a structure from the Materials Project or the Crystallography Open Database and relaxing it with the learned potential PET-OMat"}, "values": {"sites": {"Gd": {"Vzz_1e21_V_per_m2": 2.19, "asymmetry": 0.0, "isotope": "155Gd", "quadrupole_coupling_size_MHz": 67.2, "highest_NQR_line_MHz": 33.6}, "As": {"Vzz_1e21_V_per_m2": 0.76, "asymmetry": 0.0, "isotope": "75As", "quadrupole_coupling_size_MHz": 5.72, "highest_NQR_line_MHz": 2.86}, "Cl": {"Vzz_1e21_V_per_m2": -1.51, "asymmetry": 0.0, "Vzz_axis": "along c", "isotope": "35Cl", "quadrupole_coupling_size_MHz": 2.99, "highest_NQR_line_MHz": 1.49}}}, "ground_state": {"method": "r²SCAN+rVV10", "program": "dft", "energy_above_hull_meV_per_atom": 0, "magnetic_order": "antiferromagnetic"}, "notes_on_the_results": {"notes": ["By Löwdin's projections, Cl's p orbital along the axis of Vzz holds 1.82 electrons, and the two across it 1.80 each on average. These counts move charge from anions to cations, so they compare only between sites with like neighbours, and to about 0.03 electron. In our tests an imbalance of under 0.2 electron followed the gradient poorly.", "At Gd and As, a coarser mesh of k-points may change the gradient by up to a quarter, or by 0.04 × 10²¹ V/m² where it is small.", "The remaining notes are on the crystal's structure and ground state.", "r²SCAN+rVV10 can choose the wrong magnetic order in a metal."]}, "run_times": {"this_property": ["r²SCAN+rVV10 single point with electric field gradients, 2 runs (10 atoms, spin-polarised): 42 s (972 k-points) and 86 s (1,764 k-points) on 16 vCPUs (Intel Xeon).", "r²SCAN+rVV10 single point (10 atoms, 441 k-points, spin-polarised): 46 s on 16 vCPUs (Intel Xeon).", "Together these used 46 vCPU-minutes."]}}